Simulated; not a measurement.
{"formula": "Ni3P", "space_group": "P4_2/n", "property": "plasma frequency and Fermi velocity", "method": {"name": "r²SCAN", "program": "The DFT code and BoltzTraP2 26.3.1", "known_error": "In our tests on 28 metals, its plasma frequencies missed the measured ones by 13% in the median and were mostly too high, most of all in the magnets Fe and FeSn, at 1.7 and 2.6 times the measured."}, "notes": ["BoltzTraP2 interpolated the bands from 1653 irreducible k-points. The sums over the Fermi surface are at 300 K, without spin–orbit coupling. The plasma frequency is Drude's, unscreened. All electrons are taken to have one mean free path λ, which isn't calculated. Correlations that make electrons heavier are left out."], "caution": "The crystal's structure or ground state is in some doubt; see the notes after the results.", "structure": {"origin_choice": 2, "cell": {"a": 8.882, "c": 4.325}, "sites": [["Ni", "8g", 0.0252, 0.5762, 0.2467], ["Ni", "8g", 0.1144, 0.2181, 0.0268], ["Ni", "8g", 0.1415, 0.6742, 0.739], ["P", "8g", 0.0359, 0.2038, 0.5232]], "relaxed_in": "r²SCAN", "starting_structure": "a calculated one from the Alexandria database"}, "values": {"plasma_frequency_eV": 2.44, "rms_fermi_velocity_1e5_m_per_s": 2.04, "resistivity_times_mean_free_path_1e-16_ohm_m2": 18.0, "lowest_plasma_frequency_eV": 1.96, "highest_plasma_frequency_eV": 3.18, "resistivity_times_mean_free_path_along_best_axis_1e-16_ohm_m2": 10.6, "resistivity_times_mean_free_path_along_worst_axis_1e-16_ohm_m2": 27.5}, "ground_state": {"method": "r²SCAN", "program": "dft", "energy_above_hull_meV_per_atom": 16, "magnetic_order": "none"}, "notes_on_the_results": {"notes": ["The plasma frequency is 1.96 eV in the ab plane and 3.18 along c, with a root mean square of 2.44. On their own k-mesh, these sums have 0.58 states per eV and atom at the Fermi level.", "The resistivity times λ is 27.5 × 10⁻¹⁶ Ω m² in the ab plane and 10.6 along c, with a harmonic mean of 18.0.", "The remaining notes are on the crystal's structure and ground state.", "The crystal lies 16 meV per atom above another structure of this formula, a measured one (COD 9011823) in space group I-4."]}, "run_times": {"this_property": ["r²SCAN single point with band energies, 14 runs (32 atoms, 160 k-points): from 23 s (bands at 39 k-points) to 1.9 min (bands at 320 k-points) on 16 vCPUs (AMD EPYC), summing to 19 min.", "BoltzTraP2, band interpolation and Boltzmann transport, 5 runs (32 atoms, 16 bands): from 4 s (238 irreducible k-points) to 18 s (1,653 irreducible k-points) on 4 vCPUs (AMD EPYC), summing to 38 s.", "Together these used 5.1 vCPU-hours."]}}